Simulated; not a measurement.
{"formula": "Ca2CrWO6", "space_group": "P-1", "property": "relaxed structure and formation energy", "method": {"name": "r²SCAN+U (U = 1 eV on Cr and 3 eV on W)", "program": "dft", "known_error": "On oxides and halides with a U in our tests, it missed measured formation enthalpies by 0.03 eV per atom and volumes by 1% on average. Its competing phases and elements may have used any of our builds. Put on one zero, their energies agreed within 0.13 meV per atom in nine of ten, but about one magnetic run in fifty ended in another state."}, "notes": ["A learned potential took the relaxation's first steps, and DFT finished it. No distortion of lower symmetry was looked for, except any that an order of spins or orbitals brings, so the crystal may be unstable against one.", "The values with spin–orbit coupling rest on a further run, with no atom moved and the spins started along c. All the others leave it out.", "The hull is built from a list of measured and predicted phases of these elements, in the same method. Most of those were relaxed by a learned potential and then loosely by DFT, which in a few left the potential's cell as it was.", "The energies of the metals with a U, and of O₂, F₂ and Cl₂, each have a shift that is fitted to measured formation enthalpies.", "A label such as Ca1 counts that element's sites, in the structure's order.", "The formation energy is relative to fcc Ca, Cr's fitted energy, W's fitted energy and O₂'s fitted energy.", "The formation energy isn't corrected for spin–orbit coupling.", "The gap in r²SCAN+U may be too narrow, but a U on Mo or W can also open a gap in a crystal that is really a metal.", "The magnetic orders were compared without spin–orbit coupling, which is strong on W, and can change which is lowest.", "r²SCAN+U can choose the wrong magnetic order, or give one to a crystal that really has none.", "With a U, an order of the d orbitals can distort a crystal far more than it really does."], "caution": "Some of these results are doubtful; see the notes after them.", "values": {"formation_energy_eV_per_atom": -2.773, "energy_above_hull_meV_per_atom": 41, "band_gap_eV": 0.78, "gap_is_direct": false, "least_direct_gap_eV": 0.87, "density_g_per_cm3": 5.98, "volume_Å3_per_atom": 11.43, "magnetic_order": "ferrimagnetic", "kind_of_order_is_decided_in_this_method": false, "net_moment_μB_per_formula_unit": 2.0, "band_gap_with_spin_orbit_eV": 0.78, "dimensions_of_bonding": 3, "is_polar": false, "nearest_neighbours_Å": {"W–O": 1.91, "Cr–O": 1.94, "Ca–O": 2.31}, "neighbours": {"Ca1": "12 O (5 at 2.35 to 2.42 and 7 at 2.80 to 3.14 Å) [distorted CaO₁₂ cuboctahedron]", "Ca2": "11 O at 2.31 to 3.08 Å [1 more O at 3.18 Å]", "Cr": "6 O at 1.94 to 2.03 Å [CrO₆ octahedron]", "W1 and W2": "6 O at 1.91 to 2.00 Å [WO₆ octahedron]", "O1, O2, O5 and O6": "1 Cr at 1.94 to 2.00 Å, 1 W at 1.91 to 2.00 Å (Cr–O–W 156 to 159°) and 4 Ca (2 at 2.40 to 2.47 and 2 at 3.00 to 3.09 Å)", "O3 and O4": "1 Cr at 1.96 to 2.03 Å, 1 W at 1.91 to 1.99 Å (Cr–O–W 150 to 152°) and 3 Ca (1 at 2.31 to 2.35 and 2 at 2.76 to 2.81 Å)"}, "shortest_distances_of_other_pairs_Å": {"Ca–Cr": 3.25, "Ca–W": 3.26, "Ca–Ca": 3.67, "Cr–W": 3.81}, "lowest_mixture_of_other_formulas": [{"formula": "CaCr2O4", "space_group": "Pnma", "share_of_atoms": 0.35, "formation_energy_eV_per_atom": -2.708, "structure_is_from": "the Materials Project"}, {"formula": "Ca3WO6", "space_group": "R-3", "share_of_atoms": 0.333, "formation_energy_eV_per_atom": -3.064, "structure_is_from": "the Materials Project"}, {"formula": "CaWO4", "space_group": "I4_1/a", "share_of_atoms": 0.3, "formation_energy_eV_per_atom": -2.815, "structure_is_from": "the Materials Project"}, {"formula": "W", "share_of_atoms": 0.017}], "energy_above_that_mixture_meV_per_atom": 41}, "structure": {"cell": {"a": 5.404, "b": 5.457, "c": 9.398, "alpha": 73.98, "beta": 73.62, "gamma": 60.7}, "sites": [["Ca", "2i", 0.1362, 0.1078, 0.6232], ["Ca", "2i", 0.3539, 0.3874, 0.8763], ["Cr", "2i", 0.2521, 0.2478, 0.2494], ["W", "1a", 0, 0, 0], ["W", "1h", 0.5, 0.5, 0.5], ["O", "2i", 0.1083, 0.5969, 0.1005], ["O", "2i", 0.1446, 0.6537, 0.6514], ["O", "2i", 0.2238, 0.0325, 0.1242], ["O", "2i", 0.2914, 0.4652, 0.3787], ["O", "2i", 0.337, 0.8576, 0.8506], ["O", "2i", 0.4018, 0.9022, 0.3994]], "relaxed_in": "r²SCAN+U (U = 1 eV on Cr and 3 eV on W)", "before_relaxation": {"source": "a calculated one from the Alexandria database", "space_group": "C2/m", "cell": {"a": 9.568, "b": 5.577, "c": 5.505, "beta": 124.97}, "sites": [["Ca", "4i", 0.2508, 0, 0.7688], ["Cr", "2a", 0, 0, 0], ["W", "2d", 0, 0.5, 0.5], ["O", "4i", 0.2501, 0, 0.3495], ["O", "8j", 0.0545, 0.2486, 0.7996]]}}, "notes_on_the_results": {"notes": ["The crystal's relaxation began in space group C2/m with 10 atoms in the primitive cell, and didn't keep that symmetry.", "Through its 12 O, Ca1 shares faces with 6 Ca, 4 Cr and 4 W, and corners with 12 Ca. Through its 11 O, Ca2 shares faces with 5 Ca, 3 Cr and 3 W, edges with 1 Ca, 1 Cr and 1 W, and corners with 10 Ca. Through its 6 O, Cr shares faces with 7 Ca, an edge with 1 Ca, and corners with 6 W. Through its 6 O, W1 shares faces with 6 Ca, edges with 2 Ca, and corners with 6 Cr. Through its 6 O, W2 shares faces with 8 Ca, and corners with 6 Cr.", "Another structure of this formula, one from the Materials Project in space group P2_1/c, lies 16 meV per atom below the crystal. That structure has a formation energy of −2.789 eV per atom and 11.4 Å³ per atom, and is listed with 20 atoms in its primitive cell. On its own mesh of k-points, that structure's gap is 0.8 eV in r²SCAN+U (a full calculation may find another magnetic order, and a gap that differs by about 1 eV).", "The Ca₃WO₆ in the mixture lies 8 meV per atom below a measured form, which is in space group P2_1/c (COD 1563081).", "The lowest calculated mixture of competing phases rests on the fitted energy of W, with which that metal's compounds are usually off by 0.1 eV for each of its atoms, and seldom by over 0.3. Alloys and other metal-rich compounds of W are left out in r²SCAN+U, and one of them might lower the mixture.", "The magnetic order is undecided, since the order that was lowest in rougher runs has no final run on this structure.", "The pattern of the opposed spins is in doubt, since the order that was lowest in rougher runs seems to lack a change of structure by which the ground state gained.", "Against the structure on which the magnetic orders were first compared, the lowest one's relaxation strains the crystal by up to 1.5% and shifts atoms by up to 0.08 Å.", "Occupations of the d shells' natural orbitals, out of 1 for each spin, with U = 1 eV on Cr and 3 eV on W: Cr, majority 0.98 × 3, 0.29, 0.28 and minority 0.24, 0.23, 0.13, 0.12, 0.10; W1, majority 0.96, 0.38, 0.35, 0.32, 0.30 and minority 0.36, 0.35, 0.30, 0.29, 0.24; W2, majority 0.96, 0.38, 0.35, 0.32, 0.30 and minority 0.36, 0.35, 0.30, 0.29, 0.25.", "The electrons with a U may settle in several states, and this is the lowest that a search found in this cell. The orbitals with a U have less symmetry than the starting structure, and the atoms were free to follow.", "The band gap is indirect, from the zone-boundary point k = (0, 0.5, 0) to Γ. Both edges of the gap belong to the minority spin. The least direct gap within one spin lies at the zone-boundary point k = (0, 0.5, 0.5). Here k is in the reciprocal axes of the conventional cell."]}, "run_times": {"relaxation_and_ground_state": ["The learned potential PET-OMat, first guess at the structure, which DFT may not use (10 atoms): 12 s on 4 vCPUs (AMD EPYC).", "r²SCAN+U single point, 11 runs (10 atoms): from 19 s (162 k-points, light settings) to 62 s (192 k-points, spin-polarised, light settings) on 4 vCPUs (Intel Xeon), summing to 7.4 min.", "r²SCAN+U single point, 22 runs (spin-polarised): from 10 s (20 atoms, 90 k-points, light settings) to 3.5 min (40 atoms, 48 k-points, light settings) on 16 vCPUs, summing to 32 min.", "r²SCAN+U search for the lowest filling of the orbitals, 2 runs (spin-polarised, light settings): 1.8 min (40 atoms, 6 k-points) and 2.3 min (10 atoms, 3×3×3 k-mesh) on 4 vCPUs (Intel Xeon).", "r²SCAN+U relaxation, 9 runs (spin-polarised): from 27 s (10 atoms, 162 k-points, 7 steps) to 17 min (40 atoms, 48 k-points, 19 steps) on 16 vCPUs (Intel Xeon), summing to 38 min.", "r²SCAN+U single point, 2 runs (40 atoms, spin-polarised): 5.4 min (48 k-points, light settings) and 13 min (96 k-points) on 16 vCPUs (Intel Xeon).", "r²SCAN+U single point with band energies, 3 runs (20 atoms, spin-polarised): from 9 s (60 k-points, bands at 17 k-points) to 31 s (196 k-points, bands at 286 k-points) on 16 vCPUs (AMD EPYC), summing to 60 s.", "r²SCAN+U+SOC single point with band energies (20 atoms, 60 k-points, bands at 17 k-points): 32 s on 16 vCPUs (AMD EPYC).", "Together these used 25 vCPU-hours."]}}